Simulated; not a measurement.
{"formula": "TiVCo2", "space_group": "P4/mmm", "property": "orbital make-up of the electronic states", "method": {"name": "r²SCAN, with Löwdin's projections of the states", "program": "our DFT code", "known_error": "In our tests on 61 crystals, our DFT code and VASP agreed within 0.05 eV on a centre and 1 point on a share nine times in ten, but another choice of orbitals often changes a share by 10 to 60% of itself, and typically moves a centre by 0.1 eV, or by 0.3 for an early metal's d and 0.7 for a metal's p."}, "notes": ["Our DFT code projects the states on free atoms' orbitals, made orthogonal by Löwdin's method, and our own script averages over energy, so counts and shares are approximate.", "A shell's centre is the mean energy of the middle 80% of its filled states, over all its element's atoms, and its marks are the means around their 10% and 90% points. Its count includes its share of the bonds, so a formally empty shell has one too.", "Energies are from the Fermi level, and states are counted down to −12 eV, or −17 for Ti 3d and V 3d. A shell may have gaps between its marks, so its centre is a mean and needn't be a level. Weight in a distant band can pull a mark far out, and the centre too.", "Densities of states are of both spins, and are converged to about 5%, except beside narrow peaks and in dips. Those at the Fermi level are averaged over about 0.1 eV, so beside a steep edge they take in its tail.", "The rest of the states lies in shells that aren't named, such as most elements' outer s, or in no orbital, as between the atoms. Most metals' empty p shells aren't projected on, so their neighbours' counts and shares take in part of that weight.", "The remaining notes are on the crystal's structure and ground state.", "r²SCAN puts the magnetic metals Cr, Fe and Co too low in energy beside many of their compounds, so one that has been made can seem unstable, most of all where that element is among its competing phases.", "r²SCAN can give a metal moments that are too large, or that the real one lacks, and can choose the wrong order."], "values": {"filled_shells": {"Ti 3d": {"electrons_per_atom": 3.0, "centre_eV": -2.27, "lower_mark_eV": -4.1, "upper_mark_eV": -0.6}, "V 3d": {"electrons_per_atom": 4.0, "centre_eV": -1.66, "lower_mark_eV": -3.9, "upper_mark_eV": -0.2}, "Co 3d": {"electrons_per_atom": 7.8, "centre_eV": -2.37, "lower_mark_eV": -3.9, "upper_mark_eV": -1.1}}, "states_at_the_fermi_level_per_eV_per_atom": 0.76, "mean_states_per_eV_per_atom_in_ranges_from_the_fermi_level": {"−1.5 to 0 eV": 1.19, "−0.3 to 0 eV": 1.05, "0 to 0.3 eV": 0.51, "0 to 1.5 eV": 0.78}, "shares_at_the_fermi_level_percent": {"V 3d": 49, "Co 3d": 20, "Ti 3d": 18, "the rest": 14}, "states_at_the_fermi_level_per_eV_per_atom_of_its_element": {"Ti 3d": 0.54, "V 3d": 1.48, "Co 3d": 0.3}}, "structure": {"cell": {"a": 4.148, "c": 2.951}, "sites": [["Ti", "1a", 0, 0, 0], ["V", "1c", 0.5, 0.5, 0], ["Co", "2e", 0, 0.5, 0.5]], "relaxed_in": "r²SCAN", "starting_structure": "a calculated one from the Alexandria database"}, "ground_state": {"method": "r²SCAN", "program": "our DFT code", "energy_above_hull_meV_per_atom": 12, "magnetic_order": "ferromagnetic"}, "notes_on_the_results": {"notes": ["Within 1.5 eV of the Fermi level the density of states, per eV and atom and averaged over about 0.1 eV, is highest (2.20) at the upper end of that range. Within 1.5 eV of the Fermi level it is lowest (0.38) at +0.35 eV."]}, "run_times": {"this_property": ["Our DFT code, r²SCAN single point with density of states (4 atoms, 972 k-points, 5,632-point k-mesh for the density of states, spin-polarised): 83 s on 4 vCPUs (Intel Xeon)."]}}